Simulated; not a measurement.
{"formula": "Sc3CSb", "space_group": "Cmcm", "property": "electric field gradients and quadrupole couplings", "method": {"name": "r²SCAN", "program": "dft", "known_error": "In our tests on 74 crystals, 83 quadrupole couplings of various elements lay typically 10% from the measured ones, and within 25% four times in five, though small ones can be far off."}, "notes": ["The gradients are for atoms at rest. Vzz is the tensor's principal value of largest size. A coupling is the size of eQVzz/h, for the isotope's tabulated quadrupole moment Q (Stone, IAEA, INDC(NDS)-0833, 2021). A site's number counts its element's sites in the structure's order.", "Spin–orbit coupling is left out, which can move the gradients at and beside Sb. In our tests it moved some heavy elements' by next to nothing, and Bi's in Bi₂Se₃ by over half."], "caution": "Some of these results are doubtful; see the notes after them.", "structure": {"cell": {"a": 3.512, "b": 11.98, "c": 9.037}, "sites": [["Sc", "4c", 0, 0.036, 0.25], ["Sc", "8f", 0, 0.38, 0.0402], ["C", "4a", 0, 0, 0], ["Sb", "4c", 0, 0.7484, 0.25]], "relaxed_in": "r²SCAN", "starting_structure": "a calculated one from the Open Quantum Materials Database"}, "values": {"sites": {"Sc1": {"Vzz_1e21_V_per_m2": -7.93, "asymmetry": 0.93, "isotope": "45Sc", "quadrupole_coupling_size_MHz": 42.2, "highest_NQR_line_MHz": 8.2}, "Sc2": {"Vzz_1e21_V_per_m2": 2.53, "asymmetry": 0.6, "isotope": "45Sc", "quadrupole_coupling_size_MHz": 13.5, "highest_NQR_line_MHz": 2.77}, "C": {"Vzz_1e21_V_per_m2": -0.37, "asymmetry": 0.96}, "Sb": {"Vzz_1e21_V_per_m2": 14.0, "asymmetry": 0.49, "Vzz_axis": "along a", "isotope": "121Sb", "quadrupole_coupling_size_MHz": 184, "highest_NQR_line_MHz": 52.9}}}, "ground_state": {"method": "r²SCAN", "program": "dft", "energy_above_hull_meV_per_atom": 35, "magnetic_order": "none"}, "notes_on_the_results": {"notes": ["By Löwdin's projections, Sb's p orbital along the axis of Vzz holds 1.22 electrons, and the two across it 1.39 each on average. These counts move charge from anions to cations, so they compare only between sites with like neighbours, and to about 0.03 electron. In our tests an imbalance of under 0.2 electron followed the gradient poorly.", "At Sc1, Sc2 and C, a coarser mesh of k-points may change the gradient by up to a quarter, or by 0.04 × 10²¹ V/m² where it is small.", "Where the asymmetry is near 1, Vzz's sign and axis say little.", "The remaining notes are on the crystal's structure and ground state.", "The crystal lies 35 meV per atom above another structure of this formula, one from OQMD in space group Pm-3m."]}, "run_times": {"this_property": ["r²SCAN single point with electric field gradients, 2 runs (10 atoms): 21 s (1,080 k-points) and 38 s (2,304 k-points) on 16 vCPUs (Intel Xeon).", "r²SCAN single point (10 atoms, 450 k-points): 52 s on 4 vCPUs (Intel Xeon).", "Together these used 19 vCPU-minutes."]}}